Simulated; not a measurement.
{"formula": "Ti6Fe5Ir", "space_group": "Immm", "property": "Mössbauer parameters", "of": {"nucleus": "193Ir"}, "method": {"name": "r²SCAN", "program": "dft", "known_error": "These runs use the DFT code's usual PAW data, as the ground state did."}, "notes": ["The hyperfine field rests on the calculated magnetic order, leaves out its orbital and dipolar parts, which can be as large, and isn't given as a value. It has hardly been tested at this nucleus, and may be several times off.", "Spin–orbit coupling is left out, which can move the gradients at and beside Ir. In our tests it moved some heavy elements' by next to nothing, and Bi's in Bi₂Se₃ by over half.", "The gradients are those of the magnetic state, whose order, uneven filling of the orbitals or slight distortion can give a site a gradient or an asymmetry that the structure's symmetry forbids.", "The remaining notes are on the crystal's structure and ground state.", "r²SCAN puts the magnetic metals Cr, Fe and Co too low in energy beside many of their compounds, so one that has been made can seem unstable, most of all where that element is among its competing phases.", "r²SCAN can give a metal moments that are too large, or that the real one lacks, and can choose the wrong order."], "values": {"sites": {"Ir": {"isomer_shift_mm_per_s": 2.29, "quadrupole_splitting_mm_per_s": 0.33, "Vzz_1e21_V_per_m2": 2.05, "asymmetry": 0.6, "Vzz_axis": "along b", "contact_hyperfine_field_T": null}}}, "structure": {"cell": {"a": 4.242, "b": 5.993, "c": 12.699}, "sites": [["Ti", "4g", 0, 0.2417, 0], ["Ti", "8l", 0, 0.2541, 0.33], ["Fe", "2b", 0, 0.5, 0.5], ["Fe", "4i", 0, 0, 0.1667], ["Fe", "4j", 0.5, 0, 0.3341], ["Ir", "2c", 0.5, 0.5, 0]], "relaxed_in": "r²SCAN", "starting_structure": "a guess, made by putting other elements into another crystal's structure, and relaxing or resizing it with learned potentials"}, "ground_state": {"method": "r²SCAN", "program": "dft", "energy_above_hull_meV_per_atom": 3, "magnetic_order": "ferrimagnetic"}, "notes_on_the_results": {"notes": ["The parameters are for atoms at rest. Velocities are for the γ ray of 73 keV. The splitting has the sign of eQVzz, for the ground level's tabulated quadrupole moment Q of +751 mb (Stone, IAEA, INDC(NDS)-0833, 2021).", "At Ir the calculation gives a contact hyperfine field of +60.5 T, counted as positive along the crystal's net spin moment.", "By Löwdin's projections in the DFT code, Ir's d orbitals hold 8.00 electrons, and dxy + dx²−y² − (dxz + dyz)/2 − dz² is +0.02, with z along the axis of Vzz. These counts move charge from anions to cations, so they compare only between sites with like neighbours, and to about 0.03 electron. A positive imbalance makes Vzz more positive, but uneven p orbitals, which aren't counted, often outweigh it.", "The isomer shift is against Ir metal, from the density at the nucleus by a straight line that is fitted to the measured shifts of 7 sites. So few sites make the known error itself unsure, and five of them are complex ions, which we calculated in salts of our own choice."]}, "run_times": {"this_property": ["r²SCAN single point with electric field gradients (12 atoms, 1,125 k-points, spin-polarised): 88 s on 16 vCPUs (Intel Xeon).", "r²SCAN single point with electric field gradients on a coarser k-mesh as a check (12 atoms, 540 k-points, spin-polarised): 3.2 min on 4 vCPUs (Intel Xeon).", "r²SCAN single point (12 atoms, 540 k-points, spin-polarised): 54 s on 16 vCPUs (AMD EPYC).", "Together these used 51 vCPU-minutes."]}}